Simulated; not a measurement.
{"formula": "MgTaPt2", "space_group": "Pmm2", "property": "plasma frequency and Fermi velocity", "method": {"name": "r²SCAN", "program": "The DFT code and BoltzTraP2 26.3.1", "known_error": "In our tests on 28 metals, its plasma frequencies missed the measured ones by 13% in the median and were mostly too high, most of all in the magnets Fe and FeSn, at 1.7 and 2.6 times the measured."}, "notes": ["BoltzTraP2 interpolated the bands from 495 irreducible k-points. The sums over the Fermi surface are at 300 K, without spin–orbit coupling. The plasma frequency is Drude's, unscreened. All electrons are taken to have one mean free path λ, which isn't calculated. Correlations that make electrons heavier are left out."], "caution": "The crystal's structure or ground state is in some doubt; see the notes after the results.", "structure": {"cell": {"a": 2.81, "b": 4.722, "c": 4.853}, "sites": [["Mg", "1a", 0, 0, 0], ["Ta", "1b", 0, 0.5, 0.4152], ["Pt", "1c", 0.5, 0, 0.5174], ["Pt", "1d", 0.5, 0.5, 0.9213]], "relaxed_in": "r²SCAN", "starting_structure": "a calculated one from the Alexandria database"}, "values": {"plasma_frequency_eV": 5.35, "rms_fermi_velocity_1e5_m_per_s": 5.63, "resistivity_times_mean_free_path_1e-16_ohm_m2": 10.5, "lowest_plasma_frequency_eV": 4.88, "highest_plasma_frequency_eV": 6.15, "resistivity_times_mean_free_path_along_best_axis_1e-16_ohm_m2": 8.2, "resistivity_times_mean_free_path_along_worst_axis_1e-16_ohm_m2": 12.3}, "ground_state": {"method": "r²SCAN", "program": "dft", "energy_above_hull_meV_per_atom": 39, "magnetic_order": "none"}, "notes_on_the_results": {"notes": ["The plasma frequency is 6.15 eV along a, 4.93 along b and 4.88 along c, with a root mean square of 5.35. On their own k-mesh, these sums have 0.56 states per eV and atom at the Fermi level.", "The resistivity times λ is 8.20 × 10⁻¹⁶ Ω m² along a, 11.9 along c and 12.3 along b, with a harmonic mean of 10.5.", "The remaining notes are on the crystal's structure and ground state.", "Another structure of this formula, one from Alexandria in space group P4/mmm, lies 38 meV per atom below the crystal."]}, "run_times": {"this_property": ["r²SCAN single point with band energies, 3 runs (4 atoms, 686 k-points): from 9 s (bands at 192 k-points) to 17 s (bands at 320 k-points) on 4 vCPUs, summing to 37 s.", "BoltzTraP2, band interpolation and Boltzmann transport, 2 runs (4 atoms, 5 bands): 12 s (192 irreducible k-points) and 13 s (495 irreducible k-points) on 4 vCPUs (Intel Xeon).", "Together these used 4.1 vCPU-minutes."]}}